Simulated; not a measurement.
{"formula": "Zr10VBi5", "space_group": "I422", "property": "electric field gradients and quadrupole couplings", "method": {"name": "r²SCAN", "program": "dft", "known_error": "In our tests on 74 crystals, none a known magnet or with a U, 83 quadrupole couplings lay typically 10% from the measured ones, but small ones can be far off, and in four salts with nearly degenerate d orbitals Fe's Mössbauer splittings were mostly 1.6 to 3 times too large."}, "notes": ["The gradients are for atoms at rest. Vzz is the tensor's principal value of largest size. A coupling is the size of eQVzz/h, for the isotope's tabulated quadrupole moment Q (Stone, IAEA, INDC(NDS)-0833, 2021, and for Bi arXiv:2503.19488). A site's number counts its element's sites in the structure's order. The gradients are calculated with harder PAW data than usual, which can change the gradients at elements other than Bi by about a tenth.", "Spin–orbit coupling is left out, which can move the gradients at and beside Bi. In our tests it moved some heavy elements' by next to nothing, and Bi's in Bi₂Se₃ by over half.", "The remaining notes are on the crystal's structure and ground state.", "r²SCAN can give a metal moments that are too large, or that the real one lacks, and can choose the wrong order."], "caution": "Some of these results are doubtful; see the notes after them.", "values": {"sites": {"Zr1": {"Vzz_1e21_V_per_m2": -1.85, "asymmetry": 0.55, "isotope": "91Zr", "quadrupole_coupling_size_MHz": 7.87, "highest_NQR_line_MHz": 2.24}, "Zr2": {"Vzz_1e21_V_per_m2": -5.01, "asymmetry": 0.44, "isotope": "91Zr", "quadrupole_coupling_size_MHz": 21.3, "highest_NQR_line_MHz": 6.17}, "V": {"Vzz_1e21_V_per_m2": 4.84, "asymmetry": 0.0, "isotope": "51V", "quadrupole_coupling_size_MHz": 6.08, "highest_NQR_line_MHz": 1.3}, "Bi1": {"Vzz_1e21_V_per_m2": -6.65, "asymmetry": 0.03, "Vzz_axis": "along c (towards a neighbouring V)", "isotope": "209Bi", "quadrupole_coupling_size_MHz": 67.8, "highest_NQR_line_MHz": 11.3}, "Bi2": {"Vzz_1e21_V_per_m2": 29.5, "asymmetry": 0.8, "Vzz_axis": "at 62° to its shortest bond (to Zr)", "isotope": "209Bi", "quadrupole_coupling_size_MHz": 301, "highest_NQR_line_MHz": 47.5}}}, "structure": {"cell": {"a": 11.389, "c": 5.672}, "sites": [["Zr", "4c", 0, 0.5, 0], ["Zr", "16k", 0.0759, 0.2165, 0.2363], ["V", "2a", 0, 0, 0], ["Bi", "2b", 0, 0, 0.5], ["Bi", "8j", 0.1639, 0.6639, 0.25]], "relaxed_in": "r²SCAN", "starting_structure": "a calculated one, made by putting other elements into a structure from the Materials Project or the Crystallography Open Database and relaxing it with the learned potential PET-OMat"}, "ground_state": {"method": "r²SCAN", "program": "dft", "energy_above_hull_meV_per_atom": 0, "magnetic_order": "antiferromagnetic"}, "notes_on_the_results": {"notes": ["By Löwdin's projections, Bi1's p orbital along the axis of Vzz holds 1.25 electrons, and the two across it 1.24 each on average; Bi2's p orbital along the axis of Vzz holds 1.21 electrons, and the two across it 1.26 each on average. These counts move charge from anions to cations, so they compare only between sites with like neighbours, and to about 0.03 electron. In our tests an imbalance of under 0.2 electron followed the gradient poorly.", "At Zr1, Zr2 and V, a coarser mesh of k-points may change the gradient by up to a quarter, or by 0.04 × 10²¹ V/m² where it is small.", "The gradients are those of the magnetic state, whose order, uneven filling of the orbitals or slight distortion can give a site a gradient or an asymmetry that the structure's symmetry forbids. Where it makes a site's atoms differ, the largest is given. Vzz runs from −1.85 to −1.75 at Zr1. An NQR line leaves out the hyperfine field of that order, which would split it."]}, "run_times": {"this_property": ["r²SCAN single point with electric field gradients, 2 runs (32 atoms, spin-polarised, 800 eV cutoff): 10 min (72 k-points) and 42 min (144 k-points) on 16 vCPUs (AMD EPYC).", "r²SCAN single point (32 atoms, 144 k-points, spin-polarised): 6.7 min on 16 vCPUs (AMD EPYC).", "Together these used 16 vCPU-hours."]}}